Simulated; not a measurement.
{"formula": "Co6InAs4", "space_group": "P-6m2", "property": "magnetic ground state among collinear orders", "method": {"name": "r²SCAN", "program": "dft", "known_error": "On metals of V to Ni other than oxides and halides in our tests, it told rightly whether a magnet has a net moment or is an antiferromagnet in 82 of 96, made strong magnets' net moments 14% too large on average, and gave moments to 13 of 22 that have no magnetic order. Its competing phases and elements may have used any of our builds. Put on one zero, their energies agreed within 0.13 meV per atom in nine of ten, but about one magnetic run in fifty ended in another state."}, "notes": ["The moments are spins alone, and a site's is that within a sphere whose radius is about 0.4 of its atom's shortest bond.", "A label such as Co1 counts that element's sites, in the structure's order.", "r²SCAN puts the magnetic metals Cr, Fe and Co too low in energy beside many of their compounds, so one that has been made can seem unstable, most of all where that element is among its competing phases.", "Plain r²SCAN's moments in the antiferromagnetic metals that we tested were about right where the measured ones are large, but 1 to 2 μB too high where those are about 2 μB or less. Plain r²SCAN also gives moments, small or large, to many metals that have no magnetic order."], "caution": "Some of these results are doubtful; see the notes after them.", "structure": {"cell": {"a": 6.93, "c": 3.491}, "sites": [["Co", "3j", 0.5342, 0.4658, 0], ["Co", "3k", 0.1969, 0.8031, 0.5], ["In", "1a", 0, 0, 0], ["As", "1c", "1/3", "2/3", 0], ["As", "3k", 0.8113, 0.1887, 0.5]], "relaxed_in": "r²SCAN", "starting_structure": "a calculated one from the Alexandria database"}, "values": {"magnetic_order": "antiferromagnetic", "kind_of_order_is_decided_in_this_method": true, "net_moment_μB_per_formula_unit": 0.0, "site_moments_μB": {"Co1": [1.22, -1.22, 1.12, -1.12, 1.03, -1.03]}, "list_of_orders": [{"order": "the ground state's order (spins opposed in 2/3 of the Co1–Co1 pairs at 2.72 Å, all at 3.50 Å and 2/3 at 4.18 Å)", "energy_meV_per_magnetic_atom": -9.7}, {"order": "spins opposed in 2/3 of the Co1–Co1 pairs at 2.72 Å, none of the Co1–Co2 pairs at 2.76 Å, none of the Co1–Co1 pairs at 3.50 Å and none at 4.18 Å (0.4 to 1.1 μB on Co)", "energy_meV_per_magnetic_atom": -4.2}, {"order": "spins opposed in none of the Co1–Co1 pairs at 2.72 Å, all at 3.50 Å and 2/3 at 4.18 Å", "energy_meV_per_magnetic_atom": -3.5}, {"order": "parallel spins", "energy_meV_per_magnetic_atom": 0}]}, "ground_state": {"method": "r²SCAN", "program": "dft", "energy_above_hull_meV_per_atom": 170}, "notes_on_the_results": {"notes": ["By their coarse meshes of k-points, the list's energies can be several meV off.", "Spins are opposed in 2/3 of the Co1–Co1 pairs at 2.75 Å and in all at 3.49 Å.", "This is the lowest state found from 17 collinear starts. The list's distances and energies, per magnetic atom, are from rougher runs with fewer k-points, on the structure relaxed from parallel spins. With the two compared states relaxed and with the full k-points, this state lies 11.6 meV per magnetic atom below parallel spins. The list leaves out further states, from +12.4 up. The atoms that count as magnetic here are half of the Co.", "By our own fit to the orders' energies, the couplings compete. So a non-collinear order, which this search leaves out, is likely to be lower.", "In its magnetic order, a distortion shifts atoms by up to 0.01 Å, which is averaged out in the structure that is given."]}}